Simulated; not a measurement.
{"series": "One layer on SnS₂, antiparallel, on a common lattice", "what_changes": "the upper layer", "about": "These values are gathered from the members' own records, and the series may have further members that aren't given here. A pair of members is compared in the methods that have both. The methods disagree on it if two put it in opposite orders, each by more than any stated margin, and it's otherwise too close to tell if one is within that margin. Signs are counted likewise. A percentage is null where the mean size is within the margin. Agreement between methods doesn't show that they're right.", "quantities": [{"quantity": "the size of the change in the potential's step between the two hollow stackings, in mV", "methods_and_checks": ["Plane-wave PAW DFT in VASP, for free-standing layers with static nuclei, each in its method's own structure. Any values in HSE06 or the RPA are instead single points on the r²SCAN+rVV10 structures. Each layer's type of structure is assumed, and it may never have been made in that form. r²SCAN+rVV10's steps are 10% off measured ones in bilayers and 20% in thicker stacks, for BN and dichalcogenides. It puts MoS₂'s above those of WS₂, MoSe₂ and WSe₂, where the one study of all four puts it lowest. Barriers, binding energies and gaps weren't checked against measurements, and the one wall's width that was is 51% too large. "], "members": [{"member": "CdI₂-type ZnBr₂", "r²SCAN+rVV10": 7.8, "LDA": 29.0, "HSE06-D3(BJ)": 6.5}, {"member": "GaSe-type AlSe", "r²SCAN+rVV10": 43.9, "LDA": 87.7, "HSE06-D3(BJ)": 31.5}, {"member": "GaSe-type GaInS₂ (S–Ga–In–S from the bottom)", "r²SCAN+rVV10": 40.7, "LDA": 87.4, "HSE06-D3(BJ)": 27.3}, {"member": "GaSe-type GaInS₂ (S–In–Ga–S from the bottom)", "r²SCAN+rVV10": 22.7, "LDA": 64.6, "HSE06-D3(BJ)": 15.4}, {"member": "GaSe-type Ga₂SSe (Se–Ga–Ga–S from the bottom)", "r²SCAN+rVV10": 54.1, "LDA": 103.7, "HSE06-D3(BJ)": 43.5}, {"member": "GaSe-type Ga₂SSe (S–Ga–Ga–Se from the bottom)", "r²SCAN+rVV10": 32.7, "LDA": 72.6, "HSE06-D3(BJ)": 21.4}, {"member": "H-WTe₂", "note": "In r²SCAN+rVV10, rev-vdW-DF2, rev-vdW-DF2 with spin–orbit coupling, optB86b-vdW, LDA and HSE06 a gap is under 0.15 eV, or closed. So small a gap is rough, since the k-mesh and the smearing can move it by a few hundredths of an eV or more. Its own record lists a doubt.", "HSE06-D3(BJ)": 162.6}, {"member": "HfSSe (Se–Hf–S from the bottom)", "r²SCAN+rVV10": 96.6, "LDA": 181.8, "HSE06-D3(BJ)": 78.4}, {"member": "HfSSe (S–Hf–Se from the bottom)", "r²SCAN+rVV10": 31.7, "LDA": 63.1, "HSE06-D3(BJ)": 19.6}, {"member": "MgCl₂", "r²SCAN+rVV10": 12.6, "LDA": 7.6, "HSE06-D3(BJ)": 13.2}, {"member": "PtSSe (Se–Pt–S from the bottom)", "note": "In rev-vdW-DF2 with spin–orbit coupling a gap is under 0.15 eV, or closed. So small a gap is rough, since the k-mesh and the smearing can move it by a few hundredths of an eV or more. Its own record lists a doubt.", "r²SCAN+rVV10": 152.1, "LDA": 278.5, "HSE06-D3(BJ)": 126.1}, {"member": "PtSSe (S–Pt–Se from the bottom)", "r²SCAN+rVV10": 160.3, "LDA": 298.0, "HSE06-D3(BJ)": 134.3}, {"member": "PtSe₂", "note": "In rev-vdW-DF2 with spin–orbit coupling and LDA a gap is under 0.15 eV, or closed. So small a gap is rough, since the k-mesh and the smearing can move it by a few hundredths of an eV or more. Its own record lists a doubt.", "r²SCAN+rVV10": 165.2, "LDA": 300.1, "HSE06-D3(BJ)": 138.0}, {"member": "SnSSe (Se–Sn–S from the bottom)", "r²SCAN+rVV10": 14.3, "LDA": 56.8, "HSE06-D3(BJ)": 12.4}, {"member": "SnSSe (S–Sn–Se from the bottom)", "r²SCAN+rVV10": 23.8, "LDA": 73.6, "HSE06-D3(BJ)": 17.4}, {"member": "SnS₂", "r²SCAN+rVV10": 14.4, "LDA": 52.7, "HSE06-D3(BJ)": 11.3}, {"member": "ZrSSe (Se–Zr–S from the bottom)", "r²SCAN+rVV10": 113.6, "LDA": 211.3, "HSE06-D3(BJ)": 93.3}, {"member": "ZrSSe (S–Zr–Se from the bottom)", "r²SCAN+rVV10": 37.4, "LDA": 77.3, "HSE06-D3(BJ)": 23.5}]}, {"quantity": "the barrier to sliding out of the lower hollow, in meV per cell"}, {"quantity": "the binding energy, in meV/Å²"}, {"quantity": "the spacing in the lower hollow, in Å", "methods_and_checks": ["Plane-wave PAW DFT in VASP, for free-standing layers with static nuclei, each in its method's own structure. Any values in HSE06 or the RPA are instead single points on the r²SCAN+rVV10 structures. Each layer's type of structure is assumed, and it may never have been made in that form. r²SCAN+rVV10's steps are 10% off measured ones in bilayers and 20% in thicker stacks, for BN and dichalcogenides. It puts MoS₂'s above those of WS₂, MoSe₂ and WSe₂, where the one study of all four puts it lowest. Barriers, binding energies and gaps weren't checked against measurements, and the one wall's width that was is 51% too large. "], "members": [{"member": "CdI₂-type ZnBr₂", "r²SCAN+rVV10": 3.199, "LDA": 3.0}, {"member": "GaSe-type AlSe", "r²SCAN+rVV10": 3.209, "LDA": 2.968}, {"member": "GaSe-type GaInS₂ (S–Ga–In–S from the bottom)", "r²SCAN+rVV10": 3.106, "LDA": 2.895}, {"member": "GaSe-type GaInS₂ (S–In–Ga–S from the bottom)", "r²SCAN+rVV10": 3.074, "LDA": 2.839}, {"member": "GaSe-type Ga₂SSe (Se–Ga–Ga–S from the bottom)", "r²SCAN+rVV10": 3.19, "LDA": 2.953}, {"member": "GaSe-type Ga₂SSe (S–Ga–Ga–Se from the bottom)", "r²SCAN+rVV10": 3.129, "LDA": 2.922}, {"member": "H-WTe₂", "note": "In r²SCAN+rVV10, rev-vdW-DF2, rev-vdW-DF2 with spin–orbit coupling, optB86b-vdW, LDA and HSE06 a gap is under 0.15 eV, or closed. So small a gap is rough, since the k-mesh and the smearing can move it by a few hundredths of an eV or more. Its own record lists a doubt.", "r²SCAN+rVV10": 3.26, "LDA": 2.967}, {"member": "HfSSe (Se–Hf–S from the bottom)", "r²SCAN+rVV10": 3.104, "LDA": 2.841}, {"member": "HfSSe (S–Hf–Se from the bottom)", "r²SCAN+rVV10": 3.048, "LDA": 2.81}, {"member": "MgCl₂", "r²SCAN+rVV10": 3.149, "LDA": 2.976}, {"member": "PtSSe (Se–Pt–S from the bottom)", "note": "In rev-vdW-DF2 with spin–orbit coupling a gap is under 0.15 eV, or closed. So small a gap is rough, since the k-mesh and the smearing can move it by a few hundredths of an eV or more. Its own record lists a doubt.", "r²SCAN+rVV10": 3.111, "LDA": 2.835}, {"member": "PtSSe (S–Pt–Se from the bottom)", "r²SCAN+rVV10": 2.954, "LDA": 2.598}, {"member": "PtSe₂", "note": "In rev-vdW-DF2 with spin–orbit coupling and LDA a gap is under 0.15 eV, or closed. So small a gap is rough, since the k-mesh and the smearing can move it by a few hundredths of an eV or more. Its own record lists a doubt.", "r²SCAN+rVV10": 3.074, "LDA": 2.776}, {"member": "SnSSe (Se–Sn–S from the bottom)", "r²SCAN+rVV10": 3.116, "LDA": 2.773}, {"member": "SnSSe (S–Sn–Se from the bottom)", "r²SCAN+rVV10": 3.027, "LDA": 2.719}, {"member": "SnS₂", "r²SCAN+rVV10": 3.064, "LDA": 2.772}, {"member": "ZrSSe (Se–Zr–S from the bottom)", "r²SCAN+rVV10": 3.077, "LDA": 2.8}, {"member": "ZrSSe (S–Zr–Se from the bottom)", "r²SCAN+rVV10": 3.021, "LDA": 2.775}], "agreement": {"margin": 0.005, "all methods": {"on_each_member's_sign": {"agree": 18, "disagree": 0}, "on_each_pair's_order": {"agree": 123, "disagree": 16, "too_close_to_tell": 14}}, "LDA against r²SCAN+rVV10": {"on_each_member's_sign": {"agree": 18, "disagree": 0}, "on_each_pair's_order": {"agree": 123, "disagree": 15, "too_close_to_tell": 15}, "mean_difference": -0.261, "mean_absolute_difference_as_percent_of_the_mean_size": 8.4, "mean_absolute_difference_in_changes_between_members_as_percent_of_their_mean_size": 66.0}}}, {"quantity": "the gap in the hollow that is lower in r²SCAN+rVV10, in eV", "methods_and_checks": ["Plane-wave PAW DFT in VASP, for free-standing layers with static nuclei, each in its method's own structure. Any values in HSE06 or the RPA are instead single points on the r²SCAN+rVV10 structures. Each layer's type of structure is assumed, and it may never have been made in that form. r²SCAN+rVV10's steps are 10% off measured ones in bilayers and 20% in thicker stacks, for BN and dichalcogenides. It puts MoS₂'s above those of WS₂, MoSe₂ and WSe₂, where the one study of all four puts it lowest. Barriers, binding energies and gaps weren't checked against measurements, and the one wall's width that was is 51% too large. "], "members": [{"member": "CdI₂-type ZnBr₂", "r²SCAN+rVV10": 1.972, "LDA": 1.498, "HSE06": 2.484}, {"member": "GaSe-type AlSe", "r²SCAN+rVV10": 0.924, "LDA": 0.707, "HSE06": 1.399}, {"member": "GaSe-type GaInS₂ (S–Ga–In–S from the bottom)", "r²SCAN+rVV10": 1.206, "LDA": 0.906, "HSE06": 1.705}, {"member": "GaSe-type GaInS₂ (S–In–Ga–S from the bottom)", "r²SCAN+rVV10": 1.555, "LDA": 1.159, "HSE06": 2.081}, {"member": "GaSe-type Ga₂SSe (Se–Ga–Ga–S from the bottom)", "r²SCAN+rVV10": 0.977, "LDA": 0.691, "HSE06": 1.462}, {"member": "GaSe-type Ga₂SSe (S–Ga–Ga–Se from the bottom)", "r²SCAN+rVV10": 1.162, "LDA": 0.857, "HSE06": 1.658}, {"member": "H-WTe₂", "note": "In r²SCAN+rVV10, rev-vdW-DF2, rev-vdW-DF2 with spin–orbit coupling, optB86b-vdW, LDA and HSE06 a gap is under 0.15 eV, or closed. So small a gap is rough, since the k-mesh and the smearing can move it by a few hundredths of an eV or more. Its own record lists a doubt.", "r²SCAN+rVV10": 0.141, "LDA": 0.26, "HSE06": 0.399}, {"member": "HfSSe (Se–Hf–S from the bottom)", "r²SCAN+rVV10": 0.897, "LDA": 0.395, "HSE06": 1.347}, {"member": "HfSSe (S–Hf–Se from the bottom)", "r²SCAN+rVV10": 0.877, "LDA": 0.39, "HSE06": 1.335}, {"member": "MgCl₂", "r²SCAN+rVV10": 1.953, "LDA": 1.47, "HSE06": 2.464}, {"member": "PtSSe (Se–Pt–S from the bottom)", "note": "In rev-vdW-DF2 with spin–orbit coupling a gap is under 0.15 eV, or closed. So small a gap is rough, since the k-mesh and the smearing can move it by a few hundredths of an eV or more. Its own record lists a doubt.", "r²SCAN+rVV10": 0.821, "LDA": 0.528, "HSE06": 1.29}, {"member": "PtSSe (S–Pt–Se from the bottom)", "r²SCAN+rVV10": 1.083, "LDA": 0.428, "HSE06": 1.662}, {"member": "PtSe₂", "note": "In rev-vdW-DF2 with spin–orbit coupling and LDA a gap is under 0.15 eV, or closed. So small a gap is rough, since the k-mesh and the smearing can move it by a few hundredths of an eV or more. Its own record lists a doubt.", "r²SCAN+rVV10": 0.778, "LDA": 0.46, "HSE06": 1.113}, {"member": "SnSSe (Se–Sn–S from the bottom)", "r²SCAN+rVV10": 1.026, "LDA": 0.609, "HSE06": 1.442}, {"member": "SnSSe (S–Sn–Se from the bottom)", "r²SCAN+rVV10": 1.197, "LDA": 0.726, "HSE06": 1.622}, {"member": "SnS₂", "r²SCAN+rVV10": 1.828, "LDA": 1.303, "HSE06": 2.334}, {"member": "ZrSSe (Se–Zr–S from the bottom)", "r²SCAN+rVV10": 0.897, "LDA": 0.407, "HSE06": 1.328}, {"member": "ZrSSe (S–Zr–Se from the bottom)", "r²SCAN+rVV10": 0.877, "LDA": 0.39, "HSE06": 1.313}]}]}